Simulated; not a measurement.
{"formula": "Ag3Au4Ga", "space_group": "Immm", "property": "plasma frequency and Fermi velocity", "method": {"name": "r²SCAN", "program": "The DFT code and BoltzTraP2 26.3.1", "known_error": "In our tests on 28 metals, its plasma frequencies missed the measured ones by 13% in the median and were mostly too high, most of all in the magnets Fe and FeSn, at 1.7 and 2.6 times the measured."}, "notes": ["BoltzTraP2 interpolated the bands from 1728 irreducible k-points. The sums over the Fermi surface are at 300 K, without spin–orbit coupling. The plasma frequency is Drude's, unscreened. All electrons are taken to have one mean free path λ, which isn't calculated. Correlations that make electrons heavier are left out."], "caution": "The crystal's structure or ground state is in some doubt; see the notes after the results.", "structure": {"cell": {"a": 3.173, "b": 4.661, "c": 18.738}, "sites": [["Ag", "2a", 0, 0, 0], ["Ag", "4i", 0, 0, 0.2627], ["Au", "4j", 0.5, 0, 0.1357], ["Au", "4j", 0.5, 0, 0.3896], ["Ga", "2c", 0.5, 0.5, 0]], "relaxed_in": "r²SCAN", "starting_structure": "a calculated one from the Alexandria database"}, "values": {"plasma_frequency_eV": 7.35, "rms_fermi_velocity_1e5_m_per_s": 11.7, "resistivity_times_mean_free_path_1e-16_ohm_m2": 11.0, "lowest_plasma_frequency_eV": 7.07, "highest_plasma_frequency_eV": 7.79, "resistivity_times_mean_free_path_along_best_axis_1e-16_ohm_m2": 9.72, "resistivity_times_mean_free_path_along_worst_axis_1e-16_ohm_m2": 12.3}, "ground_state": {"method": "r²SCAN", "program": "dft", "energy_above_hull_meV_per_atom": 72, "magnetic_order": "none"}, "notes_on_the_results": {"notes": ["The plasma frequency is 7.79 eV along a, 7.18 along b and 7.07 along c, with a root mean square of 7.35. On their own k-mesh, these sums have 0.26 states per eV and atom at the Fermi level.", "The resistivity times λ is 9.72 × 10⁻¹⁶ Ω m² along a, 11.4 along b and 12.3 along c, with a harmonic mean of 11.0.", "The remaining notes are on the crystal's structure and ground state.", "Started from a learned potential's guess instead, DFT relaxes the crystal into another form, with space group I4/mmm and 17.21 Å³ per atom, which is 33 meV per atom lower, and which the energy above the hull doesn't count."]}, "run_times": {"this_property": ["r²SCAN single point with band energies (8 atoms, 400 k-points, bands at 98 k-points): 39 s on 4 vCPUs (Intel Xeon).", "r²SCAN single point with band energies, 7 runs (8 atoms, 400 k-points): from 17 s (bands at 320 k-points) to 49 s (bands at 627 k-points) on 16 vCPUs (Intel Xeon), summing to 2.9 min.", "BoltzTraP2, band interpolation and Boltzmann transport, 4 runs (8 atoms): from 12 s (6 bands, 627 irreducible k-points) to 27 s (6 bands, 1,728 irreducible k-points) on 4 vCPUs (AMD EPYC), summing to 65 s.", "Together these used 53 vCPU-minutes."]}}